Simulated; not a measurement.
{"formula": "YCo2Sb2", "space_group": "P4/nmm", "property": "magnetocrystalline anisotropy and orbital moments", "method": {"name": "r²SCAN with spin–orbit coupling, in the projected form, by second variation, summed by tetrahedra", "program": "dft", "known_error": "On 20 ferromagnetic metals in our tests, given their measured structures and orders, it had the measured easy direction for 16 and the anisotropy constant within a factor of two for 10, but another order can reverse its sign. r²SCAN has no unique form for spins that can tilt. On 60 random magnets with small cells, in the DFT code but with smearing, older PAW data and coarser k-meshes, the spin–orbit part in its multicollinear form, which we trust less, differed from the projected form's by a median of 21%, and had the other sign for 6. In the projected form, second variation came within 10% of self-consistent runs for 56 of the 58 of those that had both."}, "notes": ["These values belong to the calculated collinear order, which may well not be the real one, and another order would have others.", "The anisotropy is for 0 K, and includes the dipolar energy. We haven't tested the orbital moments against measurements.", "An element's sites are numbered as they come in the structure.", "The remaining notes are on the crystal's structure and ground state.", "r²SCAN puts the magnetic metals Cr, Fe and Co too low in energy beside many of their compounds, so one that has been made can seem unstable, most of all where that element is among its competing phases.", "r²SCAN can give a metal moments that are too large, or that the real one lacks, and can choose the wrong order."], "caution": "Some of these results are doubtful; see the notes after them.", "structure": {"origin_choice": 2, "cell": {"a": 4.36, "c": 9.865}, "sites": [["Y", "2c", 0.25, 0.25, 0.2393], ["Co", "2a", 0.75, 0.25, 0], ["Co", "2c", 0.25, 0.25, 0.62], ["Sb", "2b", 0.75, 0.25, 0.5], ["Sb", "2c", 0.25, 0.25, 0.8686]], "relaxed_in": "r²SCAN", "starting_structure": "a guess, made by putting other elements into a structure that a learned potential had relaxed, and scaling its cell"}, "values": {"anisotropy_constant_MJ_per_m3": -0.0053, "anisotropy_energy_meV_per_magnetic_atom": -0.0031, "easy_plane_at_right_angles_to": "c", "direction_is_clear_of_the_k_point_error": false, "spin_magnetisation_T": 0.09, "orbital_moments_μB": {"spins along c": {"Y": -0.003, "Co1": 0.063, "Co2": 0.006}, "spins along a": {"Y": -0.007, "Co1": 0.051, "Co2": 0.01}}}, "ground_state": {"method": "r²SCAN", "program": "dft", "energy_above_hull_meV_per_atom": 207, "magnetic_order": "ferromagnetic", "kind_of_order_is_decided_in_this_method": false}, "notes_on_the_results": {"notes": ["Spin–orbit coupling is added to the collinear state by second variation. In r²SCAN the spin moments within atomic spheres are Y −0.04, Co1 1.00, Co2 −0.14 μB.", "The spins come out lying in the plane at right angles to c. Along c they cost 0.0031 meV per magnetic atom more, so K = −0.0053 MJ/m³, to within about 0.0311 from the k-points and how they are summed. K is too near its error, so which direction is easier isn't settled.", "In meV per magnetic atom, the energy along a less that along c is made of +0.0081 from spin–orbit coupling in second variation with smearing, −0.0033 from removing the smearing and −0.0079 from the dipolar fields between the atoms (without a sample's shape). Half the change in each element's spin–orbit energy is Y −0.0097, Co −0.1275, Sb +0.1434. That splits what two elements cause together equally between them, and would add up to the first part if second order were exact.", "Orbital moments are means over a site's atoms, projected on orthogonalised (Löwdin) atomic orbitals, in second variation, and positive where parallel to the atom's spin.", "The anisotropy field 2|K|/M would be 0.152 T, but no field, magnetic hardness or energy product is given as a value, since K's sign isn't settled.", "The elements' parts nearly cancel, so second variation may be far off a self-consistent result.", "The dipolar part is summed over the spin density of the run without spin–orbit coupling. It leaves out each atom's field on itself, taking an atom to be all the points that lie nearest to it. With touching spheres as the atoms, it would be −0.0077 meV per magnetic atom, in place of −0.0079.", "In its projected form, r²SCAN sees the spin density only along the direction that is being tested, so a tilt of the spins away from that direction has no exchange field.", "The finest k-mesh has 1,728 points. The directions' energies are summed on it by tetrahedra, which have no smearing but converge more slowly with the k-mesh. The density, the spin and orbital moments and the elements' shares have a Gaussian smearing of 0.1 eV. The PAW data and the cutoff, of 561 eV, are the defaults of the DFT code.", "The remaining notes are on the crystal's structure and ground state.", "The magnetic order is undecided, since the lowest states are too close to rank with confidence."]}, "run_times": {"this_property": ["r²SCAN single point (10 atoms, 216 k-points, spin-polarised): 22 s on 4 vCPUs (Intel Xeon).", "NumPy and SciPy, dipolar sum over the spin density: 7 s on 4 vCPUs (Intel Xeon).", "r²SCAN single point with force-theorem magnetic anisotropy, continued from the converged state (10 atoms, 216 k-points, 1,728-point k-mesh for the non-self-consistent bands, spin-polarised): 3.0 min on 4 vCPUs (Intel Xeon).", "Together these used 14 vCPU-minutes."]}}